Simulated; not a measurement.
{"formula": "LaRh3B", "space_group": "Pm-3m", "property": "plasma frequency and Fermi velocity", "method": {"name": "r²SCAN", "program": "The DFT code and BoltzTraP2 26.3.1", "known_error": "In our tests on 28 metals, its plasma frequencies missed the measured ones by 13% in the median and were mostly too high, most of all in the magnets Fe and FeSn, at 1.7 and 2.6 times the measured."}, "notes": ["BoltzTraP2 interpolated the bands from 650 irreducible k-points. The sums over the Fermi surface are at 300 K, without spin–orbit coupling. The plasma frequency is Drude's, unscreened. All electrons are taken to have one mean free path λ, which isn't calculated. Correlations that make electrons heavier are left out.", "These are the figures of the magnetic order that is given, and can change much with that order."], "caution": "The crystal's structure or ground state is in some doubt; see the notes after the results.", "values": {"plasma_frequency_eV": 3.84, "rms_fermi_velocity_1e5_m_per_s": 3.85, "resistivity_times_mean_free_path_1e-16_ohm_m2": 15.8, "spin_polarisation_of_current_percent": -24}, "structure": {"cell": {"a": 4.258}, "sites": [["La", "1a", 0, 0, 0], ["Rh", "3c", 0, 0.5, 0.5], ["B", "1b", 0.5, 0.5, 0.5]], "relaxed_in": "r²SCAN", "starting_structure": "a measured one from the Crystallography Open Database"}, "ground_state": {"method": "r²SCAN", "program": "dft", "energy_above_hull_meV_per_atom": 0, "magnetic_order": "ferromagnetic", "kind_of_order_is_decided_in_this_method": false}, "notes_on_the_results": {"notes": ["The mean plasma frequency is 2.37 eV for the majority spin and 3.03 eV for the minority spin, which add in squares. In these sums the two spins have 0.20 and 0.39 states per eV and atom, with root-mean-square velocities of 4.04 and 3.75 × 10⁵ m/s. With one relaxation time, the current's spin polarisation is 24%, in favour of the minority spin.", "The remaining notes are on the crystal's structure and ground state.", "The magnetic order is undecided, since the lowest states are too close to rank with confidence. DFT often gives a metal weak moments that the real one lacks, so this one's may not be real."]}, "run_times": {"this_property": ["r²SCAN single point with band energies, 3 runs (5 atoms, 1,024 k-points, spin-polarised): from 21 s (bands at 56 k-points) to 33 s (bands at 240 k-points) on 4 vCPUs (Intel Xeon), summing to 77 s.", "r²SCAN single point with band energies, 4 runs (5 atoms, 1,024 k-points, spin-polarised): from 7 s (bands at 320 k-points) to 22 s (bands at 650 k-points) on 16 vCPUs, summing to 50 s.", "BoltzTraP2, band interpolation and Boltzmann transport, 4 runs (5 atoms, 12 bands): from 9 s (56 irreducible k-points) to 17 s (650 irreducible k-points) on 4 vCPUs (Intel Xeon), summing to 46 s.", "Together these used 22 vCPU-minutes."]}}